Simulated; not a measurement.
{"formula": "YbMg2", "space_group": "P6_3/mmc", "property": "orbital make-up of the electronic states", "method": {"name": "r²SCAN, with Löwdin's projections of the states", "program": "our DFT code", "known_error": "In our tests on 61 crystals, our DFT code and VASP agreed within 0.05 eV on a centre and 1 point on a share nine times in ten, but another choice of orbitals often changes a share by 10 to 60% of itself, and typically moves a centre by 0.1 eV, or by 0.3 for an early metal's d and 0.7 for a metal's p."}, "notes": ["Our DFT code projects the states on free atoms' orbitals, made orthogonal by Löwdin's method, and our own script averages over energy, so counts and shares are approximate.", "A shell's centre is the mean energy of the middle 80% of its filled states, over all its element's atoms, and its marks are the means around their 10% and 90% points. Its count includes its share of the bonds, so a formally empty shell has one too.", "Energies are from the Fermi level, and states are counted down to −12 eV, or −17 for Yb 5d. A shell may have gaps between its marks, so its centre is a mean and needn't be a level. Weight in a distant band can pull a mark far out, and the centre too.", "Densities of states are of both spins, and are converged to about 5%, except beside narrow peaks and in dips. Those at the Fermi level are averaged over about 0.1 eV, so beside a steep edge they take in its tail.", "The rest of the states lies in shells that aren't named, such as most elements' outer s, or in no orbital, as between the atoms. Most metals' empty p shells aren't projected on, so their neighbours' counts and shares take in part of that weight.", "The d shell of Yb is wide enough to take in part of the neighbours' states, so its weight in the filled states and at the Fermi level can be too high.", "These states are calculated without spin–orbit coupling, which would split Yb 4f.", "The remaining notes are on the crystal's structure and ground state.", "r²SCAN binds trivalent Yb too weakly, by about 0.6 eV for each Yb atom beyond its usual error, and divalent YbCl₂ by 0.4, in our tests against measurement. It also puts Yb's filled 4f levels too high, which narrows the gap of a compound of divalent Yb or closes it."], "caution": "The crystal's structure or ground state is in some doubt; see the notes after the results.", "structure": {"cell": {"a": 6.123, "c": 9.913}, "sites": [["Yb", "4f", "1/3", "2/3", 0.0617], ["Mg", "2a", 0, 0, 0], ["Mg", "6h", 0.8308, 0.6616, 0.25]], "relaxed_in": "r²SCAN", "starting_structure": "a measured one from the Crystallography Open Database"}, "values": {"filled_shells": {"Yb 5d": {"electrons_per_atom": 2.2, "centre_eV": -1.64, "lower_mark_eV": -4.1, "upper_mark_eV": -0.2}, "Yb 4f": {"electrons_per_atom": 13.8, "centre_eV": -0.3, "lower_mark_eV": -0.4, "upper_mark_eV": -0.2}}, "states_at_the_fermi_level_per_eV_per_atom": 0.93, "mean_states_per_eV_per_atom_in_ranges_from_the_fermi_level": {"−1.5 to 0 eV": 3.59, "−0.3 to 0 eV": null, "0 to 0.3 eV": 0.7, "0 to 1.5 eV": 0.72}, "shares_at_the_fermi_level_percent": {"Yb 4f": 37, "Yb 5d": 32, "the rest": 30}, "states_at_the_fermi_level_per_eV_per_atom_of_its_element": {"Yb 5d": 0.9, "Yb 4f": 1.04}}, "ground_state": {"method": "r²SCAN", "program": "our DFT code", "energy_above_hull_meV_per_atom": 0, "magnetic_order": "none"}, "notes_on_the_results": {"notes": ["No mean is given from −0.3 to 0 eV, since so many states lie near the range's far end that the table's steps of 0.05 eV, with a slight error in the Fermi level, could change it by over a tenth.", "Within 1.5 eV of the Fermi level the density of states, per eV and atom and averaged over about 0.1 eV, is highest (22.40) at −0.30 eV. It stays above half of that from −0.38 to −0.23 eV. Within 1.5 eV of the Fermi level it is lowest (0.40) at −1.35 eV.", "The remaining notes are on the crystal's structure and ground state.", "Its volume ends 5% smaller than in the measured structure from which it began, which is beyond the usual error."]}, "run_times": {"this_property": ["Our DFT code, r²SCAN single point with density of states (12 atoms, 196 k-points, 1,183-point k-mesh for the density of states): 26 s on 16 vCPUs (AMD EPYC)."]}}